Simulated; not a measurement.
{"formula": "ZnGeN2", "space_group": "I-42d", "property": "Seebeck coefficient against doping and temperature", "of": {"carriers": "electrons"}, "method": {"name": "Boltzmann equation at a constant relaxation time, on HSE06's bands with spin–orbit coupling, as our own script fitted them to its levels and r²SCAN's", "program": "The DFT code and BoltzTraP2 26.3.1", "known_error": "In our only tests with gaps over 1 eV in r²SCAN, on three oxides and TiCoSb, whose gaps reach 2.2 eV, it fell short of all 14 measured coefficients, typically by a third."}, "notes": ["BoltzTraP2 interpolated the bands from 195 k-points that symmetry leaves distinct, and misses further points near the edges by about 1 meV.", "Each mass is that of one parabolic band with as many electrons and the same conductivity or Seebeck coefficient.", "The values without an axis are for grains of all orientations side by side.", "While one sign of carrier conducts, the coefficient depends on how the relaxation time changes with energy, and not on its length. The second set of values has scattering in proportion to the density of states, which in doped crystals missed measurements by more, nearly always falling short, and sometimes had the wrong sign.", "The highest power factor is sought among the dopings of 10¹⁷ to 10²¹ per cm³ that give the coefficient the carriers' own sign, and leave the Fermi level within 0.5 eV of the gap.", "Doping only moves the Fermi level in the static crystal's bands, which is crude at 10²¹ per cm³. Phonon drag and polarons are left out, and whether the crystal can be so doped or so heated isn't calculated.", "The remaining notes are on the crystal's structure and ground state.", "The gap in r²SCAN is typically 20 to 30% too narrow, by our tests."], "caution": "Some of these results are doubtful; see the notes after them.", "structure": {"cell": {"a": 4.552, "c": 8.742}, "sites": [["Zn", "4a", 0, 0, 0], ["Ge", "4b", 0, 0, 0.5], ["N", "8d", 0.2823, 0.25, 0.125]], "relaxed_in": "r²SCAN", "starting_structure": "a calculated one from the Alexandria database"}, "values": {"net_doping_per_cm3": [1e+18, 1e+19, 1e+20, 1e+21], "seebeck_coefficient_microvolt_per_K": {"300 K": [-295, -122, -32, null], "600 K": [-386, -197, -63, null], "900 K": [-440, -247, -92, null]}, "seebeck_coefficient_with_scattering_by_density_of_states_microvolt_per_K": {"300 K": [-247, -86, -16, null], "600 K": [-334, -150, -33, null], "900 K": [-386, -196, -51, null]}, "seebeck_coefficient_by_axis_microvolt_per_K": {"a": {"300 K": [-296, -122, -32, null], "600 K": [-386, -197, -63, null], "900 K": [-440, -248, -92, null]}, "c": {"300 K": [-295, -122, -32, null], "600 K": [-385, -197, -63, null], "900 K": [-440, -247, -92, null]}}, "conductivity_over_relaxation_time_1e18_per_ohm_m_s": {"300 K": [0.13, 1.3, 11, null], "600 K": [0.12, 1.2, 11, null], "900 K": [0.12, 1.2, 10, null]}, "conductivity_over_relaxation_time_by_axis_1e18_per_ohm_m_s": {"a": {"300 K": [0.13, 1.2, 10, null], "600 K": [0.12, 1.2, 10, null], "900 K": [0.12, 1.1, 10, null]}, "c": {"300 K": [0.13, 1.3, 11, null], "600 K": [0.13, 1.3, 11, null], "900 K": [0.12, 1.2, 11, null]}}, "fermi_level_above_the_conduction_band_bottom_eV": {"300 K": [-0.02, 0.07, 0.33, null], "600 K": [-0.1, 0.04, 0.32, null], "900 K": [-0.2, -0.01, 0.31, null]}, "conductivity_mass_in_electron_masses": {"300 K": [0.22, 0.22, 0.26, null], "600 K": [0.23, 0.23, 0.27, null], "900 K": [0.24, 0.24, 0.27, null]}, "seebeck_mass_in_electron_masses": {"300 K": [0.21, 0.21, 0.23, null], "600 K": [0.22, 0.22, 0.23, null], "900 K": [0.22, 0.22, 0.23, null]}, "highest_power_factor_over_relaxation_time_1e10_W_per_m_K2_s": {"300 K": 1.9, "600 K": 5.2, "900 K": 9.3}, "doping_at_that_power_factor_per_cm3": {"300 K": 9e+18, "600 K": 2e+19, "900 K": 5e+19}, "seebeck_coefficient_at_that_power_factor_microvolt_per_K": {"300 K": -129, "600 K": -135, "900 K": -135}, "gap_of_these_bands_eV": 3.0}, "ground_state": {"method": "r²SCAN", "program": "dft", "energy_above_hull_meV_per_atom": 6, "magnetic_order": "none"}, "notes_on_the_results": {"notes": ["The bands are r²SCAN's, corrected by a fit to HSE06's own levels at 46 k-points. Near the edges the fit misses a point that is left out of it by about 2 meV, on average.", "The bands have a gap of 3.00 eV, against a gap of 2.04 eV in r²SCAN with spin–orbit coupling.", "Within 0.3 eV of their bottom, the conduction bands have minima at Γ (one valley).", "A null Seebeck coefficient at one doping is where the Fermi level would lie over 0.5 eV beyond the gap, which wasn't calculated.", "The remaining notes are on the crystal's structure and ground state.", "The crystal lies 6 meV per atom above another structure of this formula, a measured one (COD 1528213) in space group Pna2_1."]}, "run_times": {"this_property": ["r²SCAN+SOC single point with band energies, 3 runs (8 atoms, 5×5×5 k-mesh): from 8 s (bands at 50 k-points) to 11 s (bands at 90 k-points) on 16 vCPUs (AMD EPYC), summing to 28 s.", "r²SCAN+SOC single point with band energies, 4 runs (8 atoms, 5×5×5 k-mesh): from 9 s (bands at 3 k-points) to 13 s (bands at 12 k-points) on 4 vCPUs (AMD EPYC), summing to 42 s.", "Gaussian-process model of a hybrid's correction to the bands, 3 runs: 1 to 2 s each on 4 vCPUs (Intel Xeon), summing to 5 s.", "HSE06+SOC single point with band energies, 2 runs (8 atoms, 75 k-points, light settings): 50 s (bands at 19 k-points) and 63 s (bands at 15 k-points) on 16 vCPUs.", "BoltzTraP2, band interpolation and Boltzmann transport (8 atoms, 10 bands, 195 irreducible k-points): 8 s on 4 vCPUs (Intel Xeon).", "BoltzTraP2, band interpolation and search for valleys (8 atoms, 10 bands, 195 irreducible k-points): 4 s on 4 vCPUs (Intel Xeon).", "Together these used 42 vCPU-minutes."]}}